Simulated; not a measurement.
{"formula": "MgSb2O4", "space_group": "P4_2/mbc", "property": "point defect", "of": {"defect": "Sb on Mg's site"}, "method": {"name": "DD-RSH-CAM supercell at one k-point, with the atoms held where r²SCAN left them after a search in PBEsol, and corrected for its size", "program": "VASP 6.6.1, with our DFT code for the band gap and the permittivities, and pydefect 0.10.1 for the correction", "known_error": "This sort of defect wasn't checked systematically, but donors' levels deeper than 0.1 eV were 0.4 eV from measured ones on average, and anion vacancies' 0.2 eV."}, "notes": ["Charges from +3 to −1 were calculated, in a supercell of 56 atoms whose images lie 10.4 Å apart. There, at one mean-value k-point, away from Γ, VASP relaxed 17 defect structures with PBEsol, and then, with r²SCAN, the best at each charge that the defect held. A relaxation stops, often at its first step in the second functional, once it is predicted to gain under 4 meV more in the first or 8 meV in the second, and that gain is counted. One that runs out of steps may have up to 50 meV left. The size correction (after Kumagai and Oba) uses a static permittivity of 8.3 to 10.5 by axis.", "Only the nearest neighbours are listed, so longer bonds may be left out.", "In our tests on nine oxides of Zn, Cd or main-group metals, DD-RSH-CAM's gap was always wider than the measured one, by 0.7 eV on average. So this gap may be too wide, and levels may lie nearer one edge or both than is given.", "The remaining notes are on the crystal's structure and ground state.", "The gap in r²SCAN is typically 20 to 30% too narrow, by our tests."], "caution": "Some of these results are doubtful; see the notes after them.", "structure": {"cell": {"a": 8.506, "c": 5.957}, "sites": [["Mg", "4d", 0, 0.5, 0.25], ["Sb", "8h", 0.1651, 0.1751, 0], ["O", "8g", 0.1773, 0.6773, 0.25], ["O", "8h", 0.1341, 0.4002, 0]], "relaxed_in": "r²SCAN", "starting_structure": "a calculated one from the Materials Project"}, "values": {"host_band_gap_eV": 4.26, "stable_charges": [3, 1, -1], "transition_levels": [{"charges": "+3/+1", "above_valence_band_eV": 2.55, "below_conduction_band_eV": 1.71}, {"charges": "+1/-1", "above_valence_band_eV": 3.59, "below_conduction_band_eV": 0.67}]}, "ground_state": {"method": "r²SCAN", "program": "our DFT code", "energy_above_hull_meV_per_atom": 0, "magnetic_order": "none"}, "notes_on_the_results": {"notes": ["VASP then ran DD-RSH-CAM on five of the defect's structures and on the perfect cell, with the atoms held. Those are the states that were stable in r²SCAN or might become so, and the hybrid hasn't tested any other charge. The valence-band top is the perfect cell's highest level, moved by r²SCAN's step from its k-point to the true top, and the gap of 4.3 eV is DD-RSH-CAM's by our DFT code. These values leave out spin–orbit coupling, which narrows the ground state's gap by 0.02 eV. DD-RSH-CAM's share of exact exchange falls from 100% at short range to 24% at long range, which is the inverse of the crystal's electronic permittivity, and is half way between at 0.4 Å.", "As the Fermi level rises through the gap, the defect's charge goes from +3 to +1, then −1. (+3/+1) lies 2.55 eV above the valence-band top and 1.71 eV below the conduction-band bottom. It takes more than one electron at once (negative U), and there the charge +2 lies 0.34 eV higher. (+1/−1) lies 3.59 eV above the valence-band top and 0.67 eV below the conduction-band bottom. It takes more than one electron at once (negative U), and there the charge 0 lies 0.43 eV higher.", "Counting from the valence-band top, the study from r²SCAN's energies, in HSE06's gap of 3.4 eV, has (+3/+1) at 1.80 eV; (+1/−1) at 2.85 eV. That puts (+3/+1) 1.63 eV and (+1/−1) 0.57 eV below HSE06's conduction-band bottom.", "At a charge of +3, it has 6 O at 1.97 to 2.07 Å, where Mg had 6 O at 2.06 to 2.13 Å. At a charge of +1, it has 5 O at 2.03 to 2.35 Å, where Mg had 6 O at 2.06 to 2.13 Å (of which 1 O is now 2.71 Å away), and 2 O atoms have moved 0.6 to 0.7 Å off their sites. At a charge of −1, it has 4 O at 2.02 to 2.41 Å, where Mg had 6 O at 2.06 to 2.13 Å (of which 2 O are now 2.67 to 2.92 Å away), and lies 0.6 Å off the site, and one O atom has moved 1.4 Å off its site.", "At a charge of −1, DD-RSH-CAM leaves a force of 1.5 eV/Å, net of any in the perfect cell, on an atom, so that state might gain up to some tenths of an eV by relaxing."]}, "run_times": {"this_property": ["Our DFT code, r²SCAN DFPT permittivity and Born charges with their ground state (28 atoms, 54 k-points, further k-points of its own for the field's response): 85 s on 4 vCPUs (Intel Xeon 6975P-C).", "Our DFT code, RPA@r²SCAN dielectric matrix at one q-point with its ground state (28 atoms, 2 k-points, 1,798 empty bands, 150 eV screening cutoff): 65 s on 16 vCPUs (AMD EPYC).", "Our DFT code, DD-RSH-CAM single point (28 atoms, 36 k-points): 2.4 min on 16 vCPUs (AMD EPYC).", "Our DFT code, r²SCAN single point (28 atoms, 24 k-points): 15 s on 4 vCPUs (Intel Xeon Platinum 8175M).", "Our DFT code, HSE06 single point (28 atoms, 36 k-points): 1.9 min on 16 vCPUs (AMD EPYC).", "Our DFT code, r²SCAN single point with band energies (28 atoms, 54 k-points, bands at 4 k-points): 14 s on 4 vCPUs (Intel Xeon 6975P-C).", "Our DFT code, r²SCAN DFPT Γ-point phonons, permittivity and Born charges with their ground state (28 atoms, 54 k-points, further k-points of its own for the field's response): 5.7 min on 4 vCPUs (AMD EPYC 9R45).", "pydefect, finite-size charge corrections, 22 runs: 2 to 4 s each on 4 vCPUs, summing to 54 s.", "Its runs, timed or not, include those on the perfect crystal, and the semilocal search for the defect's structures."]}}